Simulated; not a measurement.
{"formula": "K2SeF6", "space_group": "P-3m1", "property": "refractive index and optical absorption", "method": {"name": "r²SCAN by independent particles, moved to HSE06's gap, without excitons, local fields, phonons or spin–orbit coupling", "program": "dft", "known_error": "In our tests on 54 crystals with direct gaps over 1.2 eV, it missed the refractive index measured below the gap by 3% on average, while Abbe numbers were about a quarter too high, and absorption near the edge was often only half the measured."}, "notes": ["The onsets rest on HSE06's gap, which is too narrow in such halides, and leave out excitons, which lower a real edge and so take back part of that error. In our tests on five, that gap lay from 1.5 eV under the measured edge of absorption to 0.3 above it.", "The remaining notes are on the crystal's structure and ground state.", "The gap of a halide in r²SCAN is typically 25 to 35% too narrow, by our tests."], "structure": {"cell": {"a": 5.793, "c": 4.619}, "sites": [["K", "2d", "1/3", "2/3", 0.2899], ["Se", "1a", 0, 0, 0], ["F", "6i", 0.1628, 0.8372, 0.7709]], "relaxed_in": "r²SCAN", "starting_structure": "a calculated one, made by putting other elements into a structure from the Materials Project or the Crystallography Open Database and relaxing it with the learned potential PET-OMat"}, "values": {"refractive_index_at_long_wavelengths": 1.63, "electronic_permittivity": 2.67, "refractive_index_at_589_nm": 1.66, "refractive_index_at_589_nm_by_polarisation": {"across c": 1.67, "along c": 1.64}, "birefringence_at_long_wavelengths": 0.027, "birefringence_at_589_nm": 0.026, "abbe_number": 33, "onset_of_direct_absorption_at_1_per_μm_eV": 5.73, "onset_above_band_gap_eV": 0.48, "onset_of_direct_absorption_at_10_per_μm_eV": 5.74, "direct_absorption_at_589_nm_per_μm": 0, "efficiency_of_an_ideal_solar_cell_0.5_μm_thick_by_direct_absorption_percent": 0.0}, "ground_state": {"method": "r²SCAN", "program": "dft", "energy_above_hull_meV_per_atom": 13, "magnetic_order": "none"}, "notes_on_the_results": {"notes": ["Every transition is moved up by 1.00 eV, which makes the least direct gap 5.73 eV, as in HSE06. The band gap in HSE06 is 5.26 eV, and without phonons nothing is absorbed between the two.", "The transition across r²SCAN's least direct gap, at A, is weak: its Kane energy 2|p|²/m is 0.99 eV, as a mean over polarisations (0.00 across c and 3.0 along c). The first transition at that point whose mean Kane energy is 1 eV or more lies 0.93 eV higher. But absorption is strong just above that gap, so the transition across the least direct gap doesn't describe the edge.", "The polarisations' onsets lie close together: their spread, from where one reaches 1 per μm to where all do, is 0.02 eV.", "Up to 13 eV, the mean ε₂, smoothed by 0.1 eV, has 6 peaks, of which the lowest in energy and the most prominent are 4.2 at 5.9 eV, 5.9 at 6.4 eV, 3.1 at 9.4 eV and 7.5 at 10.1 eV."]}, "run_times": {"this_property": ["HSE06 single point (9 atoms, 48 k-points): 8 s on 16 vCPUs (Intel Xeon).", "r²SCAN single point with independent-particle optics (9 atoms, 150 k-points, 67 bands, k·p interpolation between the k-points): 27 s on 4 vCPUs (Intel Xeon).", "r²SCAN single point with independent-particle optics (9 atoms, 150 k-points, 1 k-point for the optics, 19 empty bands): 11 s on 4 vCPUs (Intel Xeon).", "Together these used 4.7 vCPU-minutes."]}}